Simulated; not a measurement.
{"formula": "Lu3Y13O24", "space_group": "P1", "property": "band gap under pressure", "method": {"name": "r²SCAN, from cells of slightly less and more volume with the shape and atoms relaxed, at 0 K", "program": "dft", "known_error": "In our tests of r²SCAN on nine mostly stiff crystals without moments, the gap's dE/d ln V was on average 1.0 eV from the measured one and its dE/dP 7 meV per GPa, though a soft crystal's error per GPa can be many times that."}, "notes": ["The remaining notes are on the crystal's structure and ground state.", "The gap in r²SCAN is typically 20 to 30% too narrow, by our tests."], "structure": {"cell": {"a": 9.138, "b": 9.146, "c": 9.151, "alpha": 109.48, "beta": 109.45, "gamma": 109.39}, "sites": [["Lu", "1a", 0, 0, 0], ["Lu", "1a", 0.2162, 0.7524, 0.9674], ["Lu", "1a", 0.4993, 0.0006, 0.4986], ["Y", "1a", 0.034, 0.7849, 0.2489], ["Y", "1a", 0.2487, 0.0323, 0.7827], ["Y", "1a", 0.2493, 0.5347, 0.2819], ["Y", "1a", 0.2829, 0.25, 0.5318], ["Y", "1a", 0.4667, 0.7191, 0.7503], ["Y", "1a", 0.4977, 0.5006, 1], ["Y", "1a", 0.5308, 0.2813, 0.2499], ["Y", "1a", 0.7158, 0.7511, 0.4684], ["Y", "1a", 0.7488, 0.9673, 0.2167], ["Y", "1a", 0.7504, 0.4681, 0.7186], ["Y", "1a", 0.782, 0.2488, 0.0321], ["Y", "1a", 0.9657, 0.217, 0.7507], ["Y", "1a", 0.9999, 0.5011, 0.5013], ["O", "1a", 0.0143, 0.4729, 0.7453], ["O", "1a", 0.0328, 0.0441, 0.2682], ["O", "1a", 0.043, 0.2684, 0.0329], ["O", "1a", 0.2273, 0.2705, 0.759], ["O", "1a", 0.2287, 0.4592, 0.4893], ["O", "1a", 0.2372, 0.7711, 0.7308], ["O", "1a", 0.2637, 0.9887, 0.5319], ["O", "1a", 0.2674, 0.0299, 0.0428], ["O", "1a", 0.2748, 0.7661, 0.2277], ["O", "1a", 0.457, 0.49, 0.2292], ["O", "1a", 0.4644, 0.7407, 0.0108], ["O", "1a", 0.4899, 0.2258, 0.4579], ["O", "1a", 0.5082, 0.7764, 0.5423], ["O", "1a", 0.5301, 0.2606, 0.9893], ["O", "1a", 0.5421, 0.5119, 0.7725], ["O", "1a", 0.724, 0.2352, 0.7681], ["O", "1a", 0.7319, 0.9669, 0.957], ["O", "1a", 0.7358, 0.0117, 0.4679], ["O", "1a", 0.7612, 0.23, 0.272], ["O", "1a", 0.7702, 0.5421, 0.5111], ["O", "1a", 0.7705, 0.7296, 0.2394], ["O", "1a", 0.9587, 0.733, 0.967], ["O", "1a", 0.966, 0.957, 0.732], ["O", "1a", 0.9886, 0.5326, 0.2598]], "relaxed_in": "r²SCAN", "starting_structure": "a guess, made by putting other elements into another crystal's structure, and relaxing or resizing it with learned potentials"}, "values": {"gap_slope_with_pressure_meV_per_GPa": 17.1, "gap_slope_with_log_volume_eV": -2.59, "least_direct_gap_slope_with_log_volume_eV": -2.59, "hydrostatic_bulk_modulus_GPa": 151}, "ground_state": {"method": "r²SCAN", "program": "dft", "energy_above_hull_meV_per_atom": 2, "band_gap_eV": 4.42, "magnetic_order": "none"}, "notes_on_the_results": {"notes": ["With 2% less and more volume (steps of 0.02 in ln V), and the shape and atoms relaxed, the pressure changes by +3.15 and −2.89 GPa, which is a bulk modulus of 151 GPa. Each 1% of volume changes a by 0.33%, b by 0.33% and c by 0.34%, and the angles too.", "The r²SCAN gap changes by +50 meV when squeezed and by −54 meV when stretched, so dE/d ln V is −2.59 eV and dE/dP is 17.1 meV per GPa.", "The gap stays direct, so the least direct gap has nearly the same slope."]}, "run_times": {"this_property": ["r²SCAN relaxation in a fixed cell, 9 runs (40 atoms, 4×4×4 k-mesh): from 89 s (3 steps) to 2.9 min (4 steps) on 16 vCPUs (AMD EPYC), summing to 18 min.", "r²SCAN single point with band energies, 3 runs (40 atoms, 3×3×3 k-mesh, bands at 52 k-points): 54 to 57 s each on 16 vCPUs (AMD EPYC), summing to 2.8 min.", "Together these used 5.6 vCPU-hours."]}}